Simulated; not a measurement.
{"formula": "CaMgGeCl6", "space_group": "P4_2nm", "property": "spin–orbit splittings at the band edges", "method": {"name": "r²SCAN with spin–orbit coupling", "program": "dft", "known_error": "In our tests on 11 semiconductors with no atom heavier than tellurium, r²SCAN's split-off energies were typically 5% under the measured ones (in Carrier and Wei, arXiv:cond-mat/0403409), while its gaps are usually too narrow, and its spin splittings have had only one test against measurement (Sakano et al., arXiv:1205.3005)."}, "notes": ["The bands, and so the gap, were made self-consistent with spin–orbit coupling, with no atom moved.", "Coordinates of k are in the reciprocal axes of the conventional cell.", "The remaining notes are on the crystal's structure and ground state.", "The gap of a halide in r²SCAN+rVV10 is typically 25 to 35% too narrow, by our tests."], "structure": {"cell": {"a": 6.178, "c": 11.832}, "sites": [["Ca", "2a", 0, 0, 0], ["Mg", "2a", 0, 0, 0.3336], ["Ge", "2a", 0, 0, 0.6671], ["Cl", "4c", 0.1894, 0.1894, 0.492], ["Cl", "4c", 0.1951, 0.1951, 0.1787], ["Cl", "4c", 0.2103, 0.2103, 0.8315]], "relaxed_in": "r²SCAN+rVV10", "starting_structure": "a calculated one from the Alexandria database"}, "values": {"r²SCAN_gap_without_the_coupling_eV": 4.12, "r²SCAN_gap_with_the_coupling_eV": 4.07, "valence_top_at": "R", "conduction_bottom_at": "near k = (0.25, 0.25, 0.5)", "valence_spin_splitting_meV": 0, "valence_spin_splitting_coefficient_α_eV_Å": "under 0.05", "conduction_spin_splitting_meV": 51}, "ground_state": {"method": "r²SCAN+rVV10", "program": "dft", "energy_above_hull_meV_per_atom": 54, "magnetic_order": "none"}, "notes_on_the_results": {"notes": ["Without the coupling, neither edge is a threefold level that lies clear of the other bands, so no split-off energy is given.", "Spins at the valence edge: the band's two branches lie within 1 meV of each other. Near R they have no splitting that is linear in k, or one with a coefficient under 0.05 eV Å. The fit gives about 0.037, which is too small to be resolved here.", "Spins at the conduction edge: the band's two branches lie 51 meV apart. The edge is a valley away from the k-points at which time reversal makes them meet, so it has no linear coefficient. Of such points the band comes nearest to the edge at R, 49 meV higher, near which its branches part by 2αk, with α of 0.16 eV Å along [0 1 0] and next to nothing across it."]}, "run_times": {"this_property": ["r²SCAN single point, 2 runs (18 atoms): 12 s (32 k-points) and 40 s (100 k-points) on 4 vCPUs (Intel Xeon).", "r²SCAN single point with band energies, 3 runs (18 atoms, 32 k-points): from 8 s (bands at 26 k-points) to 12 s (bands at 27 k-points) on 16 vCPUs, summing to 30 s.", "r²SCAN single point with band energies (18 atoms, 32 k-points, bands at 8 k-points): 17 s on 4 vCPUs (Intel Xeon).", "r²SCAN+SOC single point with band energies (18 atoms, 32 k-points, with a search for the band edges over many further k-points): 52 s on 16 vCPUs (AMD EPYC).", "Together these used 26 vCPU-minutes."]}}